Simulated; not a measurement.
{"formula": "La2OSeF2", "space_group": "R-3m", "property": "pair of antisites", "of": {"defect": "F and O on each other's sites", "charge": 0}, "method": {"name": "r²SCAN supercell, relaxed in a fixed cell", "program": "dft", "known_error": "It wasn't checked against measurement; in our tests larger cells changed it by up to 0.52 eV, and may change it by more where the two atoms aren't neighbours or leave their sites."}, "notes": ["Two nearby atoms of unlike elements, from among F and O, were exchanged in a supercell of 84 atoms that repeats every 11.0 Å, and all atoms were relaxed in the fixed cell.", "Only the neutral defect was calculated, though in a crystal with a gap a charged one may cost less.", "An element's sites are numbered in the order in which the structure lists them.", "The remaining notes are on the crystal's structure and ground state.", "The gap in r²SCAN is typically 20 to 30% too narrow, by our tests."], "caution": "The crystal's structure or ground state is in some doubt; see the notes after the results.", "structure": {"cell": {"a": 4.154, "c": 44.643}, "sites": [["La", "6c", 0, 0, 0.1332], ["La", "6c", 0, 0, 0.2934], ["O", "6c", 0, 0, 0.1862], ["Se", "6c", 0, 0, 0.4207], ["F", "6c", 0, 0, 0.0358], ["F", "6c", 0, 0, 0.348]], "relaxed_in": "r²SCAN", "starting_structure": "a calculated one from the Open Quantum Materials Database"}, "values": {"energy_to_exchange_two_nearby_atoms_eV": 0.44}, "ground_state": {"method": "r²SCAN", "program": "dft", "energy_above_hull_meV_per_atom": 16, "magnetic_order": "none"}, "notes_on_the_results": {"notes": ["The cheapest pair is F1–O (5.52 Å), whose exchange takes 0.44 eV.", "The mean distance to the atoms that were nearest to each site goes from 2.49 to 2.47 Å with O on F1's site (3 La and 3 F, which end at 2.26 to 2.69 Å) and from 2.45 to 2.58 Å with F on O's site (4 La).", "The crystal's gap in r²SCAN is 3.07 eV, and the swap leaves no level deep in it, and no free electrons or holes.", "A learned potential (PET-OMat) gave DFT its first guesses, and found no other low minimum by pushing the atoms around this pair, leaving aside any in which it goes back. Also relaxed: F2–O (6.38 Å), 0.06 eV higher; F2–O (7.22 Å), 0.09 eV higher. The relaxation kept any symmetry that the pair has, which may be all that stops its atoms from going back.", "The remaining notes are on the crystal's structure and ground state.", "The crystal lies 16 meV per atom above another structure of this formula, one from OQMD in space group P6_3/m."]}, "run_times": {"this_property": ["The learned potential PET-OMat, relaxations of a supercell with an antisite pair (84 atoms, 3 defect positions): 26 s on 16 vCPUs (AMD EPYC).", "r²SCAN relaxation in a fixed cell, 4 runs (84 atoms, 4 k-points): from 35 s to 61 s (both of those: 5 steps) on 16 vCPUs (Intel Xeon), summing to 3.2 min.", "r²SCAN single point, 9 runs (84 atoms): from 48 s (4 k-points, spin-polarised) to 2.0 min (18 k-points) on 16 vCPUs (Intel Xeon), summing to 11 min.", "r²SCAN single point, 2 runs (12 atoms): 8 s (28 k-points) and 23 s (126 k-points) on 4 vCPUs (Intel Xeon).", "Together these used 3.9 vCPU-hours.", "Its runs, timed or not, include those on the perfect crystal."]}}